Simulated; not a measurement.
{"film": "Pt", "face": "Pt(111)", "precursor": "Pt(acac)2", "co_reactants": ["NH3"], "abbreviations": {"Hacac": "acetylacetone (enol), C5H8O2", "acac": "acetylacetonate, C5H7O2"}, "about": "A calculated cycle of thermal atomic layer deposition (ALD), in growth on one face of the film itself, so it says nothing of nucleation on another material. Its values are calculated, and use a measurement only where they say so. The precursor and the process may never have been tried, and volatility wasn't calculated. * marks an adsorbed species, (g) a gas and (s) a solid. Formulas show which atoms are joined, and no multiple bonds.", "caveat": "In rev-vdW-DF2's tests of this slab with Cl, CO and an adatom, a finer k-mesh than the energies' moved an energy of adsorption by up to 0.02 eV (1.5%), a wider cell (where the site was the same) by 0.03 eV (1.7%), and more held layers by 0.04 eV (2.7%), where the percentages are of those energies' mean size.", "series": ["Thermal ALD on Pt(111) with NH3, in which the metal's precursor changes", "Thermal ALD on Pt(111) from Pt(acac)2, in which the co-reactant changes", "Thermal ALD from Pt(acac)2 and NH3, in which the film or its face changes"], "conditions": "Pt(acac)2 at 10 Pa for 2 s, then NH3 at 100 Pa for 10 s, each followed by 5 s in vacuum.", "method": {"slab": "The slab was cut from the crystal at rev-vdW-DF2's lattice (a = 3.954 Å), and is 6.8 Å thick, with its lowest 50% of atoms held.", "dft": "Plane-wave PAW DFT in our DFT code. Each adsorbed fragment and each step was calculated alone on a slab about 11 to 14 Å wide. Learned potentials proposed poses and paths, and rev-vdW-DF2 gave the structures and the adsorbates' harmonic vibrations. r²SCAN+rVV10, optB88-vdW and RPBE are single points on those. optB88-vdW is close kin to rev-vdW-DF2, so their agreement shows little. RPBE has no dispersion, and can leave a molecule unbound on those structures, which acts as a false barrier to its landing, so its kinetics means little for bulky precursors.", "network": "The steps were listed by rule: the loss of each ligand, the scissions of small fragments, chosen transfers of H and of ligands, and the ways to volatile products. A step outside that list may be faster. A metal complex or silane that any of our cycles doses is taken only in the pose in which it lands, even where a step makes it on the face. Some have a form that is lower by 0.2 to about 2 eV, so such a step can be far too slow. A larger ligand breaks down only by the one or two routes that a rough search with the learned potential PET-MAD found easiest, and takes H in one order. That choice matters: for one Ru precursor, adding other cycles' carbon fragments cut the growth 7 to 600 times, and the precursor's own deposition thousands of times.", "rates": "Harmonic transition-state theory, on the adsorbates' own modes less a saddle's lowest, with those under 50 cm⁻¹ raised to that, and ideal gases with their full entropy. There's no tunnelling, and equivalent paths count once. Diffusion and a molecule's landing in its adsorbed state are assumed to have no barrier. An atom joins or leaves a solid, with no barrier, as a bare adatom. On a flat face a lone one usually lies well above the solid, so the last ligand may leave more easily at a real step or island. A metal atom can also do so with one of the face's O, as at a kink, and in a further run with one halogen. Either can give etching, which may or may not be real. Where DFT's layers of a compound film's own elements, or of Al or Zn, gather into islands, atoms also pass straight between those and the solids, which can speed etching as well as growth, though a step's values are a lone adatom's. Other atoms first have to leave theirs.", "simulation": "Our own mean-field rate equations, with 15 sites a nm² and nothing fitted to measurements, ran from the clean face for up to 100 cycles. Residues can go on building up for thousands, so even a growth that isn't marked as still changing may later fall, or stop. By-products never return, one with a metal, Si or B but no C or H leaves no faster than its vapour pressure in that functional allows (where it isn't also a reactant, and the calculated solids and 100 Pa of O2 can make it up; RPBE's is often many powers of ten above the others', and can give false etching), and the face keeps its structure. In a cycle, residues stay on top and block the face, and a solid that their chemical potentials favour is only noted. The precursor was also run by itself, on the steps that all its cycles on this face share, and once more with its metal's carbides, nitrides, oxides and phosphides free to grow and one atomic layer of the film within reach. Any carbon of its own can also become graphite, with no barrier, in a third such run, and in no other. In those three its own O, and its N except on a nitride, are crowded as its other fragments are. No other solid has a surface of its own, so the model can miss the growth of an oxide that ends a real window. The cycles ended sooner only where they repeated exactly, or were very slow to integrate. Any others are marked as still changing if their deposit varied by over 5% plus 0.005 atoms a nm² in the last 30, unless they swing. A swing's mean can depend on the time steps. Bare foreign adatoms that are under 1e-20 a site name no solid, unless the face also holds islands of them, or bare carbon chains.", "crowding": "A fragment's binding weakens as in DFT's layers of it, or of one with the same two or more atoms other than H, and steeply beyond the densest, which a small cell can make too sharp for a large ligand. Any other, and NH3, is raised by the layer's spreading pressure times its van der Waals footprint, and if it's volatile by at most its binding. Any attraction in DFT's layers is left out, unless single atoms gather into islands. A gas with a calculated vapour pressure counts as volatile above 1e-4 Pa, a sharp switch that can itself start or stop the growth. Only this cycle's own layers lend their curves, so another cycle on this face may crowd the same fragment differently. A molecule that may lie on top of the layer takes almost no room, so one that evaporates slowly can pile up past a layer. A metal complex's saddle is raised as its reactants are, and any other by the mean of its two sides. There are no hydrogen bonds between unlike species, so NH3 and H2O are hindered too much. In 5678 of our rev-vdW-DF2 calculations of a fragment or a saddle in a layer of another, made after this rule was chosen, the mean rise was 0.52 eV, and 0.80 eV by this rule, whose mean error was 0.50 eV (77% of the rises' mean size). 40% of those layers were of O, CO, Cl or F, and 75% on pure metals. A full layer can jam, since a step's products need their whole size in it, which can give a false lack of growth. Growth can be very sensitive to those sizes: making one residue 7% smaller cut one cycle's a hundredfold, and giving fragments that differ only in H their own sizes, in place of one, moved some onsets by over 200 K, in several functionals alike. The model also assumes that H crowds only H, that bare metal atoms crowd only each other, that a co-reactant's own O, N, halogen, Si, B, Al or Zn species crowd only each other (but for O beside a halide or oxide precursor), and that all the rest crowd each other. In DFT's layers those groups do crowd each other. The assumption stands in for a real layer's defects and for reactions on top of it, so the groups' amounts can add up to more than a real face holds. One further run has a single group. Where a layer was calculated in two cells, and its lone fragment binds more strongly in the wider one than in the narrower, that gain is left out, as is any smaller repulsion."}, "checks_against_measurements": ["This model missed our pass mark against published processes (70% of each outcome right, and temperatures within 50 K, better than guessing their median and 75% in order). So did an earlier version, whose cases guided its changes. It ran at its own doses, on flat faces, and is fitted to no case, but wasn't built blind to any. Growth counted, self-limited or not, at any temperature that the paper tried, unless one foreign solid stayed favoured. The figures are rev-vdW-DF2's. Its new cases are too few for a pass. Of 6 processes that grew the metal, it grew it in 3, but all of those are just old cases with one more dose. In 6 that grew an oxide or a nitride, it grew no metal, but nothing else either. For 7 precursors, its temperatures of decomposition were a mean 219 K from the published ones (42% of the absolute temperature; +162 K with its sign), or 120 K (23%; +40 K) if their carbon can become graphite, against 85 K for guessing their median. Many of the published ones are only upper bounds, and one is disputed. On the old cases, which are no test of the changes, it grew the metal in 19 of the 24 that did (RPBE in 4, and rev-vdW-DF2 in 2 if every adsorbate crowds every other), and wrongly in 3 of the 11 that didn't. It was off by 78 K (16%; +58 K) in 18 lowest reported temperatures of growth, against 47 K for guessing, and by 267 K (50%; +255 K) in 8 of decomposition, or 126 K (24%; +37 K) with graphite, against 86 K. Temperatures outside 50 to 650 °C count as those ends, and without graphite 9 of the 15 precursors didn't decompose below 650 °C. Most of the processes that grew the metal burn the ligands of Ru, Rh or Ir, and none confirms the model's growth from a chloride, or of a silicide or an aluminide.", "The model also missed our pass mark on published processes for Co, Cu, Ni, Pt, W and four nitrides, with no silicide or aluminide among them. They were listed beforehand, but the model was then changed after runs on closely related cycles, and a few weren't calculated. In rev-vdW-DF2 it grew the metal in 13 of 15 that did (7 if every adsorbate crowds every other, and 4 in RPBE), though two of those were only a Cu precursor's own decomposition. The count stayed at 13 until more of nitrogen's steps were added, which made it 14, but that came after these results had been seen, so the gain is no test. It grew the metal in just 2 of 12 more that had been set aside as poorer tests. It grew a conducting nitride in 2 of 10 that did, and only from 450 °C. Of 28 that gave an oxide, another nitride or nothing, it wrongly grew the conductor in 11 (4 with that crowding), and nothing in 14. With O₂ or O₃ as the only co-reactant, all 12 processes of Co, Cu, Ni and W really gave oxides, but it gave the metal in 7. It was off by a mean 122 K (23% of the absolute temperature; +89 K with its sign) in 11 lowest reported temperatures of growth, most of all on the nitrides, against 79 K for guessing their median. In 11 temperatures of decomposition, many only bounds and none on Cu or Ni, it was off by 264 K (51%; +264 K), or 135 K (26%; +84 K) with graphite, against 66 K. Those figures count as 650 °C the 2 that didn't grow below that, and the 7 that didn't decompose (1 with graphite).", "Against the tabulated enthalpies of 26 whole reactions of 12 precursors (halides, carbonyls and RuO₄), for each molecule of precursor, the mean absolute error was 1.57 eV (47% of the mean size) in rev-vdW-DF2, 1.59 (47%) in r²SCAN+rVV10, 1.94 (57%) in optB88-vdW and 1.76 (52%) in RPBE. Every one was too far uphill in every method, so the methods' spread doesn't show this error. VASP repeated three of them in all but RPBE, and was a further 0.05 to 0.36 eV uphill (2% to 13% of the error). In rev-vdW-DF2, 93 differences between them of over 0.3 eV (5.1 on average) were 15% off, and 95% had the right sign. So rev-vdW-DF2 missed our pass mark (0.5 eV and 15%). For 3 that burn two precursors' ligands, the mean absolute error was 5.53 eV (8.9% of the mean size) in rev-vdW-DF2, 4.46 (7.1%) in r²SCAN+rVV10, 5.67 (9.1%) in optB88-vdW and 4.88 (7.8%) in RPBE. So rev-vdW-DF2 missed our pass mark (the same).", "Against 15 barriers of small molecules on Ru, Rh, Ir and NiAl, derived from measurements (three are those of functionals that match molecular beams, one of them RPBE), the mean absolute error was 0.41 eV (46% of the mean size) in rev-vdW-DF2, 0.50 (55%) in r²SCAN+rVV10, 0.35 (39%) in optB88-vdW and 0.16 (18%) in RPBE. On average rev-vdW-DF2 put the 7 from the gas 0.56 eV (77%) too low, the 5 splittings on the surface 0.29 eV (31%) too low and the 3 recombinations 0.28 eV (22%) too high. In rev-vdW-DF2, 29 differences between them of over 0.2 eV (0.87 on average) were 58% off, and 86% had the right sign. So rev-vdW-DF2 missed our pass mark (0.2 eV and 25%, with differences under 50% off and 85% right in sign). RPBE met it. Trends between faces are barely tested. No measured case had a halogen, a precursor or a large ligand, or was on Mo or a silicide.", "Against 9 binding energies of H, O and small molecules on Ru, Rh and Ir, derived from measurements, the mean absolute error was 0.33 eV (29% of the mean size) in rev-vdW-DF2, 0.49 (43%) in r²SCAN+rVV10, 0.33 (29%) in optB88-vdW and 0.29 (25%) in RPBE. In rev-vdW-DF2, all of them were too strong. RPBE's error is mostly that of NH₃ and two alkanes, which it binds too weakly or not at all. In rev-vdW-DF2, 7 differences between them of over 0.2 eV (0.61 on average) were 25% off, and 100% had the right sign. So rev-vdW-DF2 missed our pass mark (0.2 eV and 25%, with differences under 50% off and 85% right in sign). Trends between faces are barely tested. No measured case had a halogen, a precursor or a large ligand, or was on Mo or a compound."], "this_network": {"fragments": 63, "steps": {"with a saddle": 94, "with no saddle on their lowest proposed path": 2, "with an estimated top": 2, "left out for want of a value": 1}, "layers": 17, "left_out": ["CH3OH* → CH3* + OH*"]}, "how_steps_are_given": "Each functional's list is the reaction energy and the barrier (electronic, in eV), and log10 of the rate constant per second at 200, 300 and 400 °C. All are for the bare face, and count from reactants that lie apart, so crowding changes them. A rate is the constant times each reactant's coverage, and a landing's is for one site at its dose's pressure. The bonds and the prefactor are rev-vdW-DF2's, and the prefactor goes with the electronic barrier at 300 °C. The lists of fastest steps rank only scissions, chosen transfers and desorption, and not additions or most other reverse steps, which may be faster.", "cycle": {"simulation": "rev-vdW-DF2's at 350 °C", "outcome": "self-limited growth", "its last cycle's balance for each Pt atom, to two figures, without traces but with side reactions, which an endless supply of gas can make huge": "Pt(acac)2(g) + 6.1 NH3(g) → Pt(s) + 0.33 Hacac(g) + 4.9 HCN(g) + 3.4 CO(g) + 12 H2(g) + 0.57 N2(g)", "route": "One closed route along that cycle's net flows, for one unit of Pt. Others run beside it, so its net reaction needn't be the balance.", "net": {"reaction": "Pt(acac)2(g) + 6 NH3(g) → Pt(s) + 6 HCN(g) + 4 CO(g) + 13 H2(g)", "electronic energy, and free energy at 200, 300 and 400 °C with each gas at 1 bar, in eV": {"rev-vdW-DF2": [18.02, 4.27, 2.08, -0.13], "r²SCAN+rVV10": [20.05, 6.31, 4.12, 1.9], "optB88-vdW": [17.2, 3.46, 1.26, -0.95], "RPBE": [16.31, 2.57, 0.38, -1.84]}, "agreement": "The functionals agree on the sign at 300 °C, where they differ by up to 3.74 eV, or 191% of its mean size.", "by_other_methods": {"about": "Enthalpy at 298 K, partly from measurement. The gases and the solid's free atoms are in each method, in Gaussians, with rev-vdW-DF2's vibrations. The atoms condense by their elements' measured enthalpies of sublimation (CRC Handbook, 2000), and a compound forms from its elements in rev-vdW-DF2. It has no spin–orbit coupling, whose lowering of a heavy atom would put deposition further downhill. No rate or simulation uses it. Against the tabulated enthalpies of 12 reductions of gaseous halides and oxides by H₂, the mean absolute error was 0.46 eV (20% of the mean size) in ωB97M-V, 0.55 (23%) in ωB97M(2) and 0.35 (15%) in CCSD(T). So ωB97M-V missed our pass mark (0.5 eV and 15%). On the 26 reactions by which the slabs' methods were checked, the mean absolute error was 0.72 eV (21% of the mean size) in ωB97M-V, 0.85 (25%) in ωB97M(2) and 0.32 (9.4%) in CCSD(T). On the 3 that burn ligands, the mean absolute error was 1.68 eV (2.7% of the mean size) in ωB97M-V, 1.68 (2.7%) in ωB97M(2) and 0.32 (2.1%) in CCSD(T) (on the 1 that gave a value). No scored case had Rh or Ir.", "enthalpy_at_25_°C_eV": {"CCSD(T)": 12.55, "ωB97M-V": 13.59, "ωB97M(2)": 13.3}}}, "doses": [{"dose": "Pt(acac)2", "sum": "Pt(acac)2(g) + 6 N* → Pt(s) + 6 HCN(g) + 4 CO(g) + 4 H2(g)", "steps": [{"step": "Pt(acac)2(g) → Pt(acac)2*", "rev-vdW-DF2": [-2.47, 0.0, 3.6, 3.6, 3.5], "r²SCAN+rVV10": [-3.2, 0.0, 3.6, 3.6, 3.5], "optB88-vdW": [-2.62, 0.0, 3.6, 3.6, 3.5], "RPBE": [0.64, 0.64, -11.1, -9.8, -8.8]}, {"step": "Pt(acac)2* → Pt(CH3C(O)CHC(CH2)O)(acac)* + H*", "rev-vdW-DF2": [-0.35, 0.69, 6.0, 7.0, 7.7], "r²SCAN+rVV10": [-0.57, 0.59, 7.0, 7.9, 8.5], "optB88-vdW": [-0.18, 0.86, 4.1, 5.5, 6.5], "RPBE": [0.06, 1.07, 1.9, 3.7, 4.9], "bonds_at_the_saddle": "C–H 1.46 Å", "log10_prefactor": 13.1}, {"step": "Pt(CH3C(O)CHC(CH2)O)(acac)* → Pt(acac)* + CH3C(O)CHC(CH2)O*", "note": "Its top is the highest of several saddles.", "rev-vdW-DF2": [0.57, 1.1, 4.0, 6.0, 7.4], "r²SCAN+rVV10": [0.66, 1.15, 3.4, 5.5, 7.0], "optB88-vdW": [0.58, 1.09, 4.1, 6.1, 7.5], "RPBE": [-0.47, 0.61, 9.2, 10.3, 11.1], "bonds_at_the_saddle": "Pt–O 3.10 Å", "log10_prefactor": 15.7}, {"step": "Pt(acac)* → Pt(CH3C(O)CHC(CH2)O)* + H*", "rev-vdW-DF2": [-0.24, 0.79, 4.6, 5.8, 6.6], "r²SCAN+rVV10": [-0.56, 0.58, 6.8, 7.6, 8.1], "optB88-vdW": [-0.11, 0.93, 3.1, 4.6, 5.6], "RPBE": [0.76, 1.76, -5.8, -2.8, -0.7], "bonds_at_the_saddle": "C–H 1.45 Å", "log10_prefactor": 12.7}, {"step": "Pt(CH3C(O)CHC(CH2)O)* → Pt* + CH3C(O)CHC(CH2)O*", "rev-vdW-DF2": [0.56, 0.97, 3.5, 5.2, 6.5], "r²SCAN+rVV10": [0.46, 1.0, 3.2, 5.0, 6.3], "optB88-vdW": [0.63, 1.0, 3.1, 5.0, 6.3], "RPBE": [0.55, 0.95, 3.7, 5.4, 6.6], "bonds_at_the_saddle": "Pt–O 3.02 Å", "log10_prefactor": 13.8}, {"step": "CH3C(O)CHC(CH2)O* → CH2C(O)CHC(CH2)O* + H*", "times": "2", "rev-vdW-DF2": [-0.08, 0.82, 5.0, 6.2, 7.1], "r²SCAN+rVV10": [-0.27, 0.74, 5.9, 7.0, 7.8], "optB88-vdW": [0.04, 0.94, 3.7, 5.2, 6.2], "RPBE": [0.34, 1.2, 0.9, 2.9, 4.3], "bonds_at_the_saddle": "C–H 1.45 Å", "log10_prefactor": 13.4}, {"step": "CH2C(O)CHC(CH2)O* → CH2C(O)CHC(CH)O* + H*", "times": "2", "rev-vdW-DF2": [0.14, 0.85, 5.7, 7.0, 8.0], "r²SCAN+rVV10": [0.17, 0.95, 4.7, 6.2, 7.4], "optB88-vdW": [0.23, 0.93, 4.9, 6.4, 7.5], "RPBE": [-0.01, 0.68, 7.5, 8.6, 9.4], "bonds_at_the_saddle": "C–H 1.53 Å", "log10_prefactor": 14.6}, {"step": "CH2C(O)CHC(CH)O* → CH2C(O)CHCO* + CH*", "times": "2", "rev-vdW-DF2": [-0.7, 0.82, 5.0, 6.4, 7.4], "r²SCAN+rVV10": [-0.83, 0.81, 5.1, 6.5, 7.5], "optB88-vdW": [-0.67, 0.91, 4.1, 5.6, 6.8], "RPBE": [-0.7, 0.93, 3.8, 5.4, 6.5], "bonds_at_the_saddle": "C–C 1.84 Å", "log10_prefactor": 13.6}, {"step": "CH2C(O)CHCO* → CH2C(CH)O* + CO*", "times": "2", "rev-vdW-DF2": [-0.48, 0.91, 5.0, 6.7, 7.9], "r²SCAN+rVV10": [-0.47, 1.04, 3.7, 5.6, 6.9], "optB88-vdW": [-0.45, 0.88, 5.4, 7.0, 8.1], "RPBE": [-0.73, 0.64, 7.9, 9.1, 9.9], "bonds_at_the_saddle": "C–C 2.17 Å", "log10_prefactor": 14.7}, {"step": "CH2C(CH)O* → CH2C(C)O* + H*", "times": "2", "rev-vdW-DF2": [-0.04, 0.49, 9.2, 9.9, 10.4], "r²SCAN+rVV10": [-0.17, 0.42, 10.0, 10.6, 11.0], "optB88-vdW": [0.06, 0.59, 8.1, 9.0, 9.6], "RPBE": [0.03, 0.58, 8.2, 9.1, 9.7], "bonds_at_the_saddle": "C–H 1.48 Å", "log10_prefactor": 14.2}, {"step": "CH2C(C)O* → CH2CO* + C*", "times": "2", "rev-vdW-DF2": [-0.34, 0.68, 6.0, 7.3, 8.1], "r²SCAN+rVV10": [-0.52, 0.62, 6.6, 7.7, 8.5], "optB88-vdW": [-0.31, 0.73, 5.4, 6.7, 7.7], "RPBE": [-0.22, 0.82, 4.5, 6.0, 7.1], "bonds_at_the_saddle": "C–C 1.99 Å", "log10_prefactor": 13.2}, {"step": "CH2CO* → CHCO* + H*", "times": "2", "rev-vdW-DF2": [-0.06, 0.71, 6.5, 7.6, 8.4], "r²SCAN+rVV10": [-0.18, 0.64, 7.2, 8.2, 8.9], "optB88-vdW": [0.07, 0.83, 5.2, 6.5, 7.5], "RPBE": [0.08, 0.85, 5.0, 6.4, 7.4], "bonds_at_the_saddle": "C–H 1.49 Å", "log10_prefactor": 13.8}, {"step": "CHCO* → CO* + CH*", "times": "2", "rev-vdW-DF2": [-1.0, 0.75, 6.0, 7.4, 8.3], "r²SCAN+rVV10": [-1.16, 0.69, 6.7, 7.9, 8.8], "optB88-vdW": [-0.95, 0.79, 5.6, 7.0, 8.0], "RPBE": [-0.95, 0.76, 5.9, 7.3, 8.2], "bonds_at_the_saddle": "C–C 1.87 Å", "log10_prefactor": 13.9}, {"step": "CO* → CO(g)", "times": "4", "rev-vdW-DF2": [1.92, 1.92, -3.7, -0.2, 2.2], "r²SCAN+rVV10": [2.15, 2.15, -6.1, -2.2, 0.5], "optB88-vdW": [1.82, 1.82, -2.6, 0.7, 2.9], "RPBE": [1.41, 1.41, 1.8, 4.3, 6.0], "log10_prefactor": 16.7}, {"step": "CH* → C* + H*", "times": "4", "rev-vdW-DF2": [0.46, 1.2, 1.6, 3.6, 5.1], "r²SCAN+rVV10": [0.29, 1.1, 2.6, 4.5, 5.8], "optB88-vdW": [0.55, 1.3, 0.5, 2.8, 4.4], "RPBE": [0.61, 1.36, -0.1, 2.2, 3.9], "bonds_at_the_saddle": "C–H 1.54 Å", "log10_prefactor": 14.2}, {"step": "C* + N* → CN*", "times": "6", "rev-vdW-DF2": [0.15, 1.71, -4.8, -1.7, 0.5], "r²SCAN+rVV10": [0.35, 1.79, -5.7, -2.4, -0.1], "optB88-vdW": [0.03, 1.73, -5.1, -1.9, 0.4], "RPBE": [-0.08, 1.77, -5.5, -2.2, 0.1], "bonds_at_the_saddle": "C–N 1.68 Å", "log10_prefactor": 13.3}, {"step": "CN* + H* → HCN*", "times": "6", "rev-vdW-DF2": [-0.1, 0.88, 3.5, 5.2, 6.4], "r²SCAN+rVV10": [0.1, 0.98, 2.4, 4.3, 5.6], "optB88-vdW": [-0.22, 0.86, 3.7, 5.4, 6.5], "RPBE": [-0.24, 0.85, 3.8, 5.4, 6.5], "bonds_at_the_saddle": "C–H 1.35 Å", "log10_prefactor": 12.9}, {"step": "HCN* → HCN(g)", "times": "6", "rev-vdW-DF2": [1.12, 1.12, 5.1, 7.1, 8.5], "r²SCAN+rVV10": [1.36, 1.36, 2.6, 5.0, 6.7], "optB88-vdW": [1.07, 1.07, 5.7, 7.6, 8.9], "RPBE": [0.47, 0.47, 12.1, 12.8, 13.1], "log10_prefactor": 17.0}, {"step": "2 H* → H2*, with no saddle by assumption", "times": "4", "note": "Many starts of H2* fell apart as they relaxed on the learned potential PET-MAD, so the simulation lets it split and rejoin with no saddle, beside any path that has one. DFT didn't test that.", "reaction_energy_eV": {"rev-vdW-DF2": 0.86, "r²SCAN+rVV10": 1.13, "optB88-vdW": 0.69, "RPBE": 0.65}}, {"step": "H2* → H2(g)", "times": "4", "rev-vdW-DF2": [0.06, 0.06, 11.6, 11.6, 11.5], "r²SCAN+rVV10": [0.08, 0.08, 11.4, 11.4, 11.3], "optB88-vdW": [0.07, 0.07, 11.5, 11.5, 11.4], "RPBE": [-0.04, 0.0, 12.7, 12.4, 12.3], "log10_prefactor": 12.1}, {"step": "Pt* → Pt(s)", "reaction_energy_eV": {"rev-vdW-DF2": -1.16, "r²SCAN+rVV10": -1.13, "optB88-vdW": -1.11, "RPBE": -1.03}}]}, {"dose": "NH3", "sum": "6 NH3(g) → 9 H2(g) + 6 N*", "steps": [{"step": "NH3(g) → NH3*", "times": "6", "rev-vdW-DF2": [-1.19, 0.0, 5.3, 5.2, 5.2], "r²SCAN+rVV10": [-1.36, 0.0, 5.3, 5.2, 5.2], "optB88-vdW": [-1.17, 0.0, 5.3, 5.2, 5.2], "RPBE": [-0.62, 0.0, 5.3, 5.2, 5.2]}, {"step": "NH3* → NH2* + H*", "times": "6", "rev-vdW-DF2": [0.56, 1.38, -0.3, 2.0, 3.5], "r²SCAN+rVV10": [0.44, 1.41, -0.7, 1.6, 3.3], "optB88-vdW": [0.65, 1.38, -0.3, 1.9, 3.5], "RPBE": [0.75, 1.41, -0.6, 1.7, 3.3], "bonds_at_the_saddle": "N–H 1.88 Å", "log10_prefactor": 14.1}, {"step": "NH2* → NH* + H*", "times": "6", "rev-vdW-DF2": [-0.1, 1.15, 2.6, 4.5, 5.8], "r²SCAN+rVV10": [-0.23, 1.11, 3.1, 4.9, 6.1], "optB88-vdW": [-0.01, 1.23, 1.9, 3.9, 5.3], "RPBE": [0.03, 1.28, 1.2, 3.4, 4.9], "bonds_at_the_saddle": "N–H 1.42 Å", "log10_prefactor": 14.7}, {"step": "NH* → H* + N*", "times": "6", "rev-vdW-DF2": [0.35, 1.31, 1.0, 3.2, 4.7], "r²SCAN+rVV10": [0.29, 1.35, 0.5, 2.8, 4.4], "optB88-vdW": [0.41, 1.35, 0.5, 2.8, 4.4], "RPBE": [0.37, 1.31, 1.0, 3.2, 4.7], "bonds_at_the_saddle": "N–H 1.48 Å", "log10_prefactor": 14.7}, {"step": "2 H* → H2*, with no saddle by assumption", "times": "9", "values": "as above"}, {"step": "H2* → H2(g)", "times": "9", "values": "as above"}]}]}, "competing_reactions": {"fastest_steps_of_each_reactant_and_ligand": {"Pt(acac)2*": [{"step": "Pt(acac)2* → Pt(CH3C(O)CHC(CH2)O)(acac)* + H*", "values": "as above"}, {"step": "Pt(acac)2* → Pt(acac)* + acac*", "note": "Its top is the highest of several saddles.", "rev-vdW-DF2": [0.47, 1.03, 4.3, 6.1, 7.5], "r²SCAN+rVV10": [0.54, 1.06, 3.9, 5.8, 7.2], "optB88-vdW": [0.58, 1.06, 4.0, 5.9, 7.3], "RPBE": [-0.31, 0.65, 8.4, 9.5, 10.3], "bonds_at_the_saddle": "Pt–O 3.32 Å", "log10_prefactor": 15.2}, {"step": "Pt(acac)2* + H* → Pt(acac)* + Hacac*", "note": "Its top is the highest of several saddles.", "rev-vdW-DF2": [0.18, -1.5, 0.9, 2.6], "r²SCAN+rVV10": [0.35, 1.47, -2.9, -0.3, 1.6], "optB88-vdW": [0.24, 1.39, -2.1, 0.4, 2.2], "RPBE": [-0.61, 1.58, -4.1, -1.2, 0.8], "bonds_at_the_saddle": "Pt–O 2.02 Å, O–H 1.28 Å", "log10_prefactor": 12.7}, {"step": "Pt(acac)2* → Pt(acac)2(g)", "rev-vdW-DF2": [2.47, 2.47, -5.4, -0.9, 2.2], "r²SCAN+rVV10": [3.2, 3.2, -13.3, -7.4, -3.3], "optB88-vdW": [2.62, 2.62, -7.1, -2.2, 1.1], "RPBE": [-0.64, 0.0, 13.0, 13.1, 13.1], "log10_prefactor": 20.8}], "NH3*": [{"step": "NH3* → NH3(g)", "rev-vdW-DF2": [1.19, 1.19, 3.8, 5.8, 7.1], "r²SCAN+rVV10": [1.36, 1.36, 2.0, 4.2, 5.8], "optB88-vdW": [1.17, 1.17, 4.1, 6.0, 7.3], "RPBE": [0.62, 0.62, 9.9, 10.8, 11.4], "log10_prefactor": 16.2}, {"step": "acac* + NH3* → Hacac* + NH2*", "rev-vdW-DF2": [0.27, 1.0, 2.6, 4.3, 5.4], "r²SCAN+rVV10": [0.26, 1.07, 2.0, 3.7, 5.0], "optB88-vdW": [0.31, 0.97, 2.9, 4.5, 5.7], "RPBE": [0.45, 1.15, 1.0, 3.0, 4.3], "bonds_at_the_saddle": "N–H 1.47 Å, O–H 1.11 Å", "log10_prefactor": 13.1}, {"step": "NH3* + NH* → 2 NH2*", "rev-vdW-DF2": [0.66, 1.1, 1.7, 3.4, 4.7], "r²SCAN+rVV10": [0.67, 1.21, 0.5, 2.5, 3.9], "optB88-vdW": [0.66, 1.09, 1.8, 3.5, 4.8], "RPBE": [0.72, 1.06, 2.1, 3.8, 5.0], "bonds_at_the_saddle": "N–H 1.24 Å, H–N 1.34 Å", "log10_prefactor": 13.1}, {"step": "NH3* → NH2* + H*", "values": "as above"}], "acac*": [{"step": "acac* → CH3C(O)CHC(CH2)O* + H*", "rev-vdW-DF2": [-0.26, 0.74, 6.9, 8.1, 8.9], "r²SCAN+rVV10": [-0.45, 0.66, 7.8, 8.8, 9.5], "optB88-vdW": [-0.17, 0.82, 6.1, 7.4, 8.3], "RPBE": [-0.11, 0.92, 5.0, 6.5, 7.5], "bonds_at_the_saddle": "C–H 1.43 Å", "log10_prefactor": 14.5}, {"step": "acac* + NH3* → Hacac* + NH2*", "values": "as above"}]}, "the_precursor_alone": {"about": "One dose and purge of the precursor on the clean face at 400 °C, in rev-vdW-DF2's simulation.", "gases_given_off_less_taken_up_per_nm2": {"H2(g)": 4.8, "CO(g)": 3.0, "Pt(acac)2(g)": -0.98, "Hacac(g)": 0.47, "C2H2(g)": 0.12}, "left_on_each_nm2": {"C*": 3.9, "C2*": 0.11}, "one_of_its_routes": "Pt(acac)2(g) → Pt(s) + 7/4 Hacac(g) + 1/2 CO(g) + 3/4 C*", "steps": [{"step": "Pt(acac)2(g) → Pt(acac)2*", "values": "as above"}, {"step": "Pt(acac)2* → Pt(CH3C(O)CHC(CH2)O)(acac)* + H*", "times": "1/4", "values": "as above"}, {"step": "Pt(CH3C(O)CHC(CH2)O)(acac)* → Pt(acac)* + CH3C(O)CHC(CH2)O*", "times": "1/4", "values": "as above"}, {"step": "Pt(acac)2* → Pt(acac)* + acac*", "times": "3/4", "values": "as above"}, {"step": "Pt(acac)* → Pt* + acac*", "rev-vdW-DF2": [0.57, 0.83, 4.2, 5.7, 6.7], "r²SCAN+rVV10": [0.36, 0.67, 5.9, 7.1, 7.9], "optB88-vdW": [0.7, 0.85, 3.9, 5.5, 6.5], "RPBE": [1.42, 1.49, -3.0, -0.4, 1.5], "bonds_at_the_saddle": "Pt–O 3.33 Å", "log10_prefactor": 12.9}, {"step": "CH3C(O)CHC(CH2)O* → CH2C(O)CHC(CH2)O* + H*", "times": "1/4", "values": "as above"}, {"step": "CH2C(O)CHC(CH2)O* → CH2C(O)CHC(CH)O* + H*", "times": "1/4", "values": "as above"}, {"step": "CH2C(O)CHC(CH)O* → CH2C(O)CHCO* + CH*", "times": "1/4", "values": "as above"}, {"step": "CH2C(O)CHCO* → CH2C(CH)O* + CO*", "times": "1/4", "values": "as above"}, {"step": "CH2C(CH)O* → CH2C(C)O* + H*", "times": "1/4", "values": "as above"}, {"step": "CH2C(C)O* → CH2CO* + C*", "times": "1/4", "values": "as above"}, {"step": "CH2CO* → CHCO* + H*", "times": "1/4", "values": "as above"}, {"step": "CHCO* → CO* + CH*", "times": "1/4", "values": "as above"}, {"step": "CO* → CO(g)", "times": "1/2", "values": "as above"}, {"step": "CH* → C* + H*", "times": "1/2", "values": "as above"}, {"step": "acac* + H* → Hacac*", "times": "7/4", "rev-vdW-DF2": [-0.29, 0.36, 10.2, 10.9, 11.4], "r²SCAN+rVV10": [-0.18, 0.54, 8.2, 9.3, 10.0], "optB88-vdW": [-0.33, 0.27, 11.2, 11.7, 12.0], "RPBE": [-0.3, 0.14, 12.5, 12.8, 13.0], "bonds_at_the_saddle": "O–H 1.31 Å", "log10_prefactor": 14.0}, {"step": "Hacac* → Hacac(g)", "times": "7/4", "rev-vdW-DF2": [1.22, 1.22, 6.8, 8.9, 10.4], "r²SCAN+rVV10": [1.67, 1.67, 2.0, 5.0, 7.0], "optB88-vdW": [1.22, 1.22, 6.8, 8.9, 10.4], "RPBE": [-0.52, 0.0, 13.0, 13.1, 13.1], "log10_prefactor": 19.6}, {"step": "Pt* → Pt(s)", "values": "as above"}]}, "by_thermodynamics": {"about": "Each reactant's most favourable overall reaction by itself or with the film, whatever its rate, among the calculated solids and this network's gases, by rev-vdW-DF2's free energy at 300 °C.", "Pt(acac)2": {"reaction": "Pt(acac)2(g) → Pt(s) + 9/2 C(s) + 2 CO2(g) + 7/2 CH4(g)", "electronic energy, and free energy at 200, 300 and 400 °C with each gas at 1 bar, in eV": {"rev-vdW-DF2": [-3.86, -6.95, -7.52, -8.09], "r²SCAN+rVV10": [-3.88, -6.97, -7.55, -8.11], "optB88-vdW": [-3.83, -6.92, -7.5, -8.06], "RPBE": [-3.96, -7.05, -7.63, -8.19]}, "agreement": "The functionals agree on the sign at 300 °C, where they differ by up to 0.13 eV, or 2% of its mean size."}, "NH3": {"reaction": "NH3(g) → 3/2 H2(g) + 1/2 N2(g)", "electronic energy, and free energy at 200, 300 and 400 °C with each gas at 1 bar, in eV": {"rev-vdW-DF2": [0.84, -0.01, -0.12, -0.24], "r²SCAN+rVV10": [0.99, 0.14, 0.03, -0.09], "optB88-vdW": [0.77, -0.08, -0.19, -0.31], "RPBE": [0.8, -0.05, -0.16, -0.28]}, "agreement": "The functionals disagree on the sign at 300 °C, where they differ by up to 0.22 eV, or 176% of its mean size."}}, "decomposition_in_the_gas": {"method": "Single points in Gaussian bases in our DFT code, on PBE0-D3(BJ) structures, for the single steps that a search with the learned potential OrbMol-v2 found likeliest. Saddles have transition-state theory's rates, and bonds that break without one a ceiling, from rejoining at every collision. The rates are for 10 Pa of the vapour in 100 Pa of N2, and are forward ones alone, so less is lost where the products rejoin. Surfaces, chains and routes of several steps aren't counted, and can be far faster. Against 5 measured rates of silanes' and aluminium alkyls' eliminations at high pressure, the rates were off by a mean factor of 18.1 in ωB97M-V, 19.8 in PBE0-D3(BJ) and 86.0 in r²SCAN-D4. As free-energy barriers, in ωB97M-V, 8 differences between them of over 0.2 eV (0.68 on average) were 29% off, and 100% had the right sign. So ωB97M-V missed our pass mark (tenfold, with differences under 50% off and 85% right in sign). No transition metal's rate was checked, nor the slowing at low pressure. These rates aren't in the simulation.", "Pt(acac)2": {"fastest_at_400_°C": "Pt(acac)2 → Pt(acac)(CH3) + CH3C(O)CHCO", "log10 of a ceiling on the calculated channels' forward rate per second at 200, 300 and 400 °C": {"ωB97M-V": [-11.1, -5.2, -1.1], "PBE0-D3(BJ)": [-12.0, -6.0, -1.7], "r²SCAN-D4": [-11.6, -5.7, -1.6], "ωB97M(2)": [-12.4, -6.3, -2.0], "CCSD(T)": [-11.7, -5.7, -1.5]}}, "NH3": {"fastest_at_400_°C": "NH3 → NH2 + H", "log10 of a ceiling on the calculated channels' forward rate per second at 200, 300 and 400 °C": {"ωB97M-V": [-38.2, -29.6, -23.6], "PBE0-D3(BJ)": [-36.8, -28.6, -22.7], "r²SCAN-D4": [-36.3, -28.1, -22.3], "ωB97M(2)": [-38.4, -29.8, -23.8], "CCSD(T)": [-37.9, -29.4, -23.5]}}}}, "simulated_growth": {"about": "Simulated every 25 °C. Growth is the metal's atoms a nm² in the last cycle, and counts from 0.15. It's unlimited, as in chemical vapour deposition, if it's over 30 or if a dose of the precursor by itself still deposits over a quarter as much after 200 to 1,900 s of it, on the shared steps, which lack any traps or routes that this cycle's add. That deposit may then still be changing, by tenfold or more. What one reactant deposits otherwise is named at about that share, and etching is a net loss of the metal. Such rates assume an endless supply of gas. Self-limited growth needn't be saturated, since the cycle may clear the residues that stop a reactant by itself. A window is where growth is self-limited, the metal's share of the deposit is within 9 at.% of the film's, the precursor doesn't go on depositing with its residues, and no foreign solid is named. One is named only if it's favoured at the end of every dose (in unlimited growth, of the precursor's), among the elements and the incomplete set of compounds, nearly all binary, that were calculated. The face also has to hold over one atom a nm² of each of its foreign elements, even if only in whole ligands, so a solid may be favoured within a window too. Of several, the one that gains most for each of its atoms is named, though another may be more stable. All four functionals put every checked deposition from a halide, a carbonyl or RuO4 too far uphill, by about half of its enthalpy's mean size, so a lack of growth, or etching, may be false even where they agree.", "doubt": "The precursor's carbon has no sink in the model's main runs, so any that stays shuts the face, and limits the growth by assumption. A lack of deposition by the precursor alone, or a window's upper end, is therefore no sign that it's stable. In the other limit, if its carbon can also become graphite with no barrier, which may be too easy, the precursor alone first goes on depositing at 175 °C in rev-vdW-DF2. Only bare C atoms and chains become graphite, so any other fragments can jam the face, and delay that by over 100 K. Whether rev-vdW-DF2 has a window rests on which adsorbates are assumed to crowd each other.", "rev-vdW-DF2": {"outcomes": {"50 to 225 °C": "no growth of Pt, with solid C favoured", "250 to 275 °C": "self-limited growth, with solid C favoured", "300 to 650 °C": "self-limited growth"}, "°C": [100, 150, 200, 250, 300, 350, 400], "Pt in a cycle": [0, 0, 0.015, 0.36, 2.0, 1.8, 1.6], "Pt from the precursor alone, with no sink for its carbon": [0, 0, 0, 0, 0, 0.0062, 0.0076], "Pt from the precursor alone, if its residues can form solids, and its carbon graphite, with no barrier": [0, 0.097, 10, 140, 1400, 9400, 38000], "C left in broken ligands by its first dose": [14, 10, 8.2, 9.2, 8.1, 5.5, 4.2], "at_225_°C_where_the_cycles_give_no_growth": {"left_on_each_nm2": {"CH2C*": 4.1, "N*": 3.9, "CH*": 0.44, "C*": 0.19}, "most_limiting_step": "C* + N* → CN*, in the dose and purge of NH3. Its barrier on the bare face is 1.71 eV. Made ten times faster both ways, it raises the growth a few cycles later from 0.085 to 0.23, the most of 28 tried that pile up no residue. Over the last 20 of 200 more cycles the mean growth is 0.23 with that haste, and 0.085 without."}}, "r²SCAN+rVV10": {"outcomes": {"50 to 250 °C": "no growth of Pt, with solid C favoured", "275 °C": "self-limited growth, with solid C favoured", "300 to 650 °C": "self-limited growth"}, "°C": [100, 150, 200, 250, 300, 350, 400], "Pt in a cycle": [0, 0, 0, 0.11, 2.0, 2.3, 2.2], "Pt from the precursor alone, with no sink for its carbon": [0, 0, 0, 0, 0, 0.046, 0.16], "Pt from the precursor alone, if its residues can form solids, and its carbon graphite, with no barrier": [0, 0.28, 4.6, 66, 580, 3700, 17000], "C left in broken ligands by its first dose": [14, 14, 8.9, 11, 11, 9.6, 6.6], "at_250_°C_where_the_cycles_give_no_growth": {"left_on_each_nm2": {"CH2C*": 4.9, "N*": 3.2, "CH*": 0.19, "C*": 0.1}, "most_limiting_step": "C* + N* → CN*, in the dose and purge of NH3. Its barrier on the bare face is 1.79 eV. Made ten times faster both ways, it raises the growth a few cycles later from 0.11 to 0.24, the most of 25 tried that pile up no residue. Over the last 20 of 200 more cycles the mean growth is 0.24 with that haste, and 0.11 without."}}, "optB88-vdW": {"outcomes": {"50 to 225 °C": "no growth of Pt, with solid C favoured", "250 to 275 °C": "self-limited growth, with solid C favoured", "300 to 375 °C": "self-limited growth", "400 to 650 °C": "unlimited growth, with solid C favoured"}, "°C": [100, 150, 200, 250, 300, 350, 400], "Pt in a cycle": [0, 0, 0.011, 0.34, 4.7, 4.7, 4.3], "Pt from the precursor alone, with no sink for its carbon": [0, 0.0085, 0, 0, 0.048, 0.55, 1.2], "Pt from the precursor alone, if its residues can form solids, and its carbon graphite, with no barrier": [0, 0.018, 0.24, 39, 320, 6200, 60000], "C left in broken ligands by its first dose": [15, 14, 8.6, 9.8, 9.4, 6.2, 4.0], "at_225_°C_where_the_cycles_give_no_growth": {"left_on_each_nm2": {"CH2C*": 4.8, "N*": 4.4, "CH*": 0.081, "CN*": 0.061}, "most_limiting_step": "C* + N* → CN*, in the dose and purge of NH3. Its barrier on the bare face is 1.73 eV. Made ten times faster both ways, it raises the growth a few cycles later from 0.072 to 0.26, the most of 33 tried that pile up no residue. Over the last 20 of 200 more cycles the mean growth is 0.26 with that haste, and 0.072 without."}}, "RPBE": {"outcomes": {"50 to 650 °C": "no growth of Pt"}, "°C": [100, 150, 200, 250, 300, 350, 400], "Pt in a cycle": [0, 0, 0, 0, 0, 0, 0], "Pt from the precursor alone, with no sink for its carbon": [0, 0, 0, 0, 0, 0, 0], "Pt from the precursor alone, if its residues can form solids, and its carbon graphite, with no barrier": [0, 0, 0, 0, 0, 0, 0], "C left in broken ligands by its first dose": [0, 0, 0, 0, 0, 0, 0], "at_400_°C_where_the_cycles_give_no_growth": {"left_on_each_nm2": {"N*": 2.4}}}, "rev-vdW-DF2, if every adsorbate crowds every other": {"50 to 375 °C": "no growth of Pt, with solid C favoured", "400 °C": "self-limited growth, with solid C favoured", "425 to 650 °C": "self-limited growth"}}, "one_simulated_cycle": {"about": "Cycle 3 of rev-vdW-DF2's simulation at 350 °C, on each nm². Only the largest amounts are given.", "doses": [{"dose": "Pt(acac)2", "gases_given_off_less_taken_up": {"H2(g)": 7.6, "CO(g)": 6.0, "HCN(g)": 4.5, "Pt(acac)2(g)": -1.8, "Hacac(g)": 0.58, "C2H2(g)": 0.072}, "left_after_its_purge": {"C*": 3.6, "CH2C*": 0.15, "CH*": 0.15, "CHC*": 0.13, "N*": 0.094}}, {"dose": "NH3", "gases_given_off_less_taken_up": {"H2(g)": 14, "NH3(g)": -11, "HCN(g)": 4.4, "N2(g)": 1.0}, "left_after_its_purge": {"N*": 4.6}}]}, "simulated_window_up_to_400_°C": {"rev-vdW-DF2": "300 to 400 °C", "r²SCAN+rVV10": "300 to 400 °C", "optB88-vdW": "300 to 375 °C", "RPBE": "none", "agreement": "The functionals disagree on whether there is one.", "rev-vdW-DF2, if every adsorbate crowds every other": "none", "rev-vdW-DF2, if the steps whose tops weren't found have no barrier": "300 to 400 °C", "what the precursor's own deposition leaves of each window if its carbon can also become graphite with no barrier": {"rev-vdW-DF2": "none", "r²SCAN+rVV10": "none", "optB88-vdW": "none"}, "caveat": "Within rev-vdW-DF2's window, a long dose of the precursor by itself favours solid C. It might go on decomposing on that solid, which the model can't show, so a real window may end far lower.", "solids_within_a_cycle": "At 350 °C rev-vdW-DF2 favours solid C after Pt(acac)2, by 1.08 eV an atom. The model keeps such atoms on top, for another dose to remove, so a real film may be less pure, or that solid.", "self-limited growth, without the window's other conditions": {"rev-vdW-DF2": "250 to 400 °C", "r²SCAN+rVV10": "275 to 400 °C", "optB88-vdW": "250 to 375 °C", "RPBE": "none"}}}